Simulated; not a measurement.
{"formula": "Zr3VFe4", "space_group": "P4/mmm", "property": "plasma frequency and Fermi velocity", "method": {"name": "r²SCAN", "program": "The DFT code and BoltzTraP2 26.3.1", "known_error": "In our tests on 28 metals, its plasma frequencies missed the measured ones by 13% in the median and were mostly too high, most of all in the magnets Fe and FeSn, at 1.7 and 2.6 times the measured."}, "notes": ["BoltzTraP2 interpolated the bands from 6975 irreducible k-points. The sums over the Fermi surface are at 300 K, without spin–orbit coupling. The plasma frequency is Drude's, unscreened. All electrons are taken to have one mean free path λ, which isn't calculated. Correlations that make electrons heavier are left out.", "These are the figures of the magnetic order that is given, and can change much with that order.", "The remaining notes are on the crystal's structure and ground state.", "r²SCAN puts the magnetic metals Cr, Fe and Co too low in energy beside many of their compounds, so one that has been made can seem unstable, most of all where that element is among its competing phases.", "r²SCAN can give a metal moments that are too large, or that the real one lacks, and can choose the wrong order."], "caution": "The crystal's structure or ground state is in some doubt; see the notes after the results.", "values": {"plasma_frequency_eV": 4.78, "rms_fermi_velocity_1e5_m_per_s": 4.41, "resistivity_times_mean_free_path_1e-16_ohm_m2": 10.4, "lowest_plasma_frequency_eV": 4.09, "highest_plasma_frequency_eV": 5.09, "resistivity_times_mean_free_path_along_best_axis_1e-16_ohm_m2": 9.11, "resistivity_times_mean_free_path_along_worst_axis_1e-16_ohm_m2": 14.4, "spin_polarisation_of_current_percent": 39}, "structure": {"cell": {"a": 3.151, "c": 12.71}, "sites": [["Zr", "1a", 0, 0, 0], ["Zr", "2g", 0, 0, 0.2542], ["V", "1b", 0, 0, 0.5], ["Fe", "2h", 0.5, 0.5, 0.1293], ["Fe", "2h", 0.5, 0.5, 0.3923]], "relaxed_in": "r²SCAN", "starting_structure": "a guess, made by putting other elements into a known structure and scaling its cell"}, "ground_state": {"method": "r²SCAN", "program": "dft", "energy_above_hull_meV_per_atom": 142, "magnetic_order": "ferrimagnetic", "kind_of_order_is_decided_in_this_method": false}, "notes_on_the_results": {"notes": ["The plasma frequency is 5.09 eV in the ab plane and 4.09 along c, with a root mean square of 4.78.", "The resistivity times λ is 9.11 × 10⁻¹⁶ Ω m² in the ab plane and 14.4 along c, with a harmonic mean of 10.4.", "The mean plasma frequency is 3.98 eV for the majority spin and 2.64 eV for the minority spin, which add in squares. In these sums the two spins have 0.32 and 0.39 states per eV and atom, with root-mean-square velocities of 5.44 and 3.31 × 10⁵ m/s. With one relaxation time, the current's spin polarisation is 39%, in favour of the majority spin.", "The remaining notes are on the crystal's structure and ground state.", "The magnetic order is undecided, since the lowest states are too close to rank with confidence."]}, "run_times": {"this_property": ["r²SCAN single point with band energies, 25 runs (8 atoms, 676 k-points, spin-polarised): from 13 s (bands at 77 k-points) to 35 s (bands at 635 k-points) on 16 vCPUs (AMD EPYC), summing to 10 min.", "BoltzTraP2, band interpolation and Boltzmann transport, 5 runs (8 atoms, 19 bands): from 13 s (180 irreducible k-points) to 79 s (2,541 irreducible k-points) on 4 vCPUs (AMD EPYC), summing to 2.4 min.", "BoltzTraP2, band interpolation and Boltzmann transport (8 atoms, 19 bands, 6,975 irreducible k-points): 5.4 min on 32 vCPUs (AMD EPYC).", "Together these used 5.7 vCPU-hours."]}}